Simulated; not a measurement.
{"formula": "Ac2NSeBr", "space_group": "C2/m", "property": "band gap", "method": {"name": "HSE06, without phonons or spin–orbit coupling, but for the values that name the coupling", "program": "dft", "known_error": "In our tests on 150 semiconductors to which it gave 1 to 4 eV, HSE06 missed the measured gap by 0.3 eV on average, and was up to about 1 eV too narrow in ionic ones."}, "notes": ["HSE06's band edges were sought on its k-mesh, at points where the ground state's bands lie at or near their edges, and where its own levels pointed to a narrower gap. So a place that symmetry doesn't fix is usually taken from those bands, and is only rough.", "The change that spin–orbit coupling makes to the gap is from HSE06 made self-consistent with it.", "In our tests on 16 gaps under 4 eV, HSE06 with the coupling was 0.2 eV narrower than measured on average, and it can be 1 eV narrower in an ionic crystal.", "Coordinates of k are in the reciprocal axes of the conventional cell."], "caution": "The crystal's structure or ground state is in some doubt; see the notes after the results.", "structure": {"cell": {"a": 16.642, "b": 4.262, "c": 9.258, "beta": 115.68}, "sites": [["Ac", "4i", 0.1135, 0, 0.3191], ["Ac", "4i", 0.3934, 0, 0.3098], ["N", "4i", 0.4431, 0, 0.602], ["Se", "4i", 0.2403, 0, 0.6865], ["Br", "4i", 0.0947, 0, 0.9431]], "relaxed_in": "r²SCAN+rVV10", "starting_structure": "a calculated one from the Alexandria database"}, "values": {"band_gap_eV": 1.96, "gap_type": "indirect", "valence_top_at": "near k = (0.02, 0.51, −0.01)", "conduction_bottom_at": "Γ", "least_direct_gap_eV": 2.56, "least_direct_gap_at": "Γ", "band_gap_with_spin_orbit_eV": 1.91, "least_direct_gap_with_spin_orbit_eV": 2.53}, "ground_state": {"method": "r²SCAN+rVV10", "program": "dft", "energy_above_hull_meV_per_atom": 48, "band_gap_eV": 1.36, "band_gap_with_spin_orbit_eV": 1.33, "magnetic_order": "none"}, "notes_on_the_results": {"notes": ["The remaining notes are on the crystal's structure and ground state.", "The crystal's relaxation moved far from the starting structure.", "The crystal's strongest bonds, judged by their lengths, formed layers before its relaxation, and now form a three-dimensional network."]}, "run_times": {"this_property": ["HSE06 single point with band energies (10 atoms, 60 k-points, bands at 5 k-points): 38 s on 32 vCPUs (Intel Xeon).", "HSE06 single point with band energies (10 atoms, 16 k-points, bands at 1 k-point): 32 s on 16 vCPUs (Intel Xeon).", "HSE06+SOC single point with band energies (10 atoms, 16 k-points, bands at 1 k-point): 7.2 min on 32 vCPUs (Intel Xeon).", "Together these used 4.3 vCPU-hours."]}}